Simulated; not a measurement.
{"formula": "CaAuAs", "space_group": "P6_3/mmc", "property": "relaxed structure and formation energy", "method": {"name": "r²SCAN", "program": "dft", "known_error": "On compounds other than oxides and halides in our tests, it missed measured formation enthalpies by 0.06 eV per atom and volumes by 1.6% on average. Its competing phases and elements may have used any of our builds. Put on one zero, their energies agreed within 0.13 meV per atom in nine of ten, but about one magnetic run in fifty ended in another state."}, "notes": ["A learned potential took the relaxation's first steps, and DFT finished it. No distortion of lower symmetry was looked for, except any that an order of spins or orbitals brings, so the crystal may be unstable against one.", "The values with spin–orbit coupling rest on a further run, with no atom moved. All the others leave it out.", "The hull is built from a list of measured and predicted phases of these elements, in the same method. Most of those were relaxed by a learned potential and then loosely by DFT, which in a few left the potential's cell as it was.", "In our tests the cohesive energies of 22 transition metals missed by 0.4 eV per atom on average, and a compound carries its elements' errors in proportion.", "The states at the Fermi level are averaged over about 0.1 eV.", "The formation energy is relative to fcc Ca, fcc Au and black As (not its usual form)."], "values": {"formation_energy_eV_per_atom": -0.992, "energy_above_hull_meV_per_atom": 0, "cohesive_energy_eV_per_atom": 3.78, "band_gap_eV": 0.0, "states_at_fermi_level_per_eV_per_atom": 0.03, "unenhanced_sommerfeld_coefficient_mJ_per_K2_per_mol_of_atoms": 0.07, "density_g_per_cm3": 7.72, "volume_Å3_per_atom": 22.37, "magnetic_order": "none", "formation_energy_with_spin_orbit_eV_per_atom": -1.001, "band_gap_with_spin_orbit_eV": 0.0, "states_at_fermi_level_with_spin_orbit_per_eV_per_atom": 0.03, "dimensions_of_bonding": 3, "is_polar": false, "nearest_neighbours_Å": {"Au–As": 2.55, "Ca–Au": 3.23}, "neighbours": {"Ca": "6 Au at 3.23 Å and 6 As at 3.23 Å [CaAs₆ octahedron, angles 86 to 94°]", "Au": "3 As at 2.55 Å and 6 Ca at 3.23 Å [AuAs₃ trigonal plane]", "As": "3 Au at 2.55 Å and 6 Ca at 3.23 Å"}, "shortest_distances_of_other_pairs_Å": {"Ca–Ca": 3.98}, "lowest_mixture_of_other_formulas": [{"formula": "CaAs", "space_group": "P-62m", "share_of_atoms": 0.5, "formation_energy_eV_per_atom": -1.288, "structure_is_from": "the Materials Project"}, {"formula": "CaAu6", "space_group": "C2/c", "share_of_atoms": 0.389, "formation_energy_eV_per_atom": -0.388, "structure_is_from": "OQMD"}, {"formula": "CaAs3", "space_group": "P-1", "share_of_atoms": 0.111, "formation_energy_eV_per_atom": -0.675, "structure_is_from": "the Materials Project"}], "energy_above_that_mixture_meV_per_atom": -122}, "structure": {"cell": {"a": 4.411, "c": 7.966}, "sites": [["Ca", "2a", 0, 0, 0], ["Au", "2c", "1/3", "2/3", 0.25], ["As", "2d", "1/3", "2/3", 0.75]], "relaxed_in": "r²SCAN", "before_relaxation": {"source": "a calculated one from the Materials Project", "space_group": "P6_3/mmc", "cell": {"a": 4.413, "c": 7.98}, "sites": [["Ca", "2a", 0, 0, 0], ["Au", "2c", "1/3", "2/3", 0.25], ["As", "2d", "1/3", "2/3", 0.75]]}}, "notes_on_the_results": {"notes": ["Through its 6 As, Ca shares faces with 2 Ca, edges with 6 Ca and 6 Au, and corners with 12 Ca (Ca–As–Ca 134°) and 6 Au. Through its 3 As, Au shares edges with 6 Ca, and corners with 6 Ca and 6 Au (Au–As–Au 120°).", "Learned potentials relaxed some other structures of this formula and put them higher, and DFT didn't calculate them. The nearest is in space group P-62m, and is estimated to lie about 70 meV per atom higher.", "The relaxed crystal is itself among the listed phases, one from the Materials Project, and the Materials Project or the COD lists a sample in its space group.", "No lower state came from starting with parallel spins.", "It has no gap, as the valence and conduction bands overlap, by at least 0.33 eV.", "With spin–orbit coupling it has no gap, as the valence and conduction bands overlap by at least 0.18 eV. Without it there is none, as they overlap by at least 0.33 eV. The two overlaps come from different k-points, so a change in them needn't all be the coupling's."]}, "run_times": {"relaxation_and_ground_state": ["r²SCAN single point, 6 runs (6 atoms): from 6 s (75 k-points, spin-polarised) to 11 s (600 k-points) on 4 vCPUs, summing to 50 s.", "r²SCAN relaxation, 2 runs (6 atoms): 10 s (196 k-points, 5 steps) and 11 s (405 k-points, 3 steps) on 4 vCPUs (AMD EPYC).", "r²SCAN single point with band energies, 3 runs (6 atoms, 405 k-points): from 8 s (bands at 16 k-points) to 17 s (bands at 155 k-points) on 4 vCPUs, summing to 34 s.", "r²SCAN single point with band energies (6 atoms, 405 k-points, bands at 417 k-points): 9 s on 16 vCPUs (AMD EPYC).", "r²SCAN single point with density of states (6 atoms, 196 k-points, 1,568-point k-mesh for the density of states): 10 s on 4 vCPUs (AMD EPYC).", "r²SCAN+SOC single point with density of states (6 atoms, 196 k-points, 1,568-point k-mesh for the density of states): 25 s on 16 vCPUs (AMD EPYC).", "r²SCAN+SOC single point with band energies (6 atoms, 196 k-points, bands at 10 k-points): 15 s on 4 vCPUs (Intel Xeon).", "Together these used 18 vCPU-minutes."]}}